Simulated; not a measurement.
{"material": "TiNi on BeTe(110)", "family": "metallic compounds on III–V and II–VI semiconductors", "design": {"semiconductor": "BeTe", "face": "(110)", "contact": "TiNi"}, "name": "TiNi on BeTe(110)", "semiconductor": "BeTe", "semiconductor_face": "(110)", "contact": "TiNi", "contact_structure": "relaxed from COD 9010010", "contact_space_group": "P2_1/m", "spin": "none, so any magnetic order is left out", "terminating_element": null, "segregated_element": null, "method": "Periodic cells of alternating semiconductor and contact, each with two interfaces and its own orientation of the contact, which takes the strain. The learned potential PET-MAD chose each cell's endings and arrangement. Our DFT code then relaxed all but the semiconductor's middle in r²SCAN (PAW, 480 eV). A barrier joins r²SCAN's Fermi level to the bulk's HSE06 band edges through the electrostatic potential in that middle, with spin–orbit coupling in the valence edge. It and the interface energy are means of the cell's two interfaces. The interface energy is against the bulk semiconductor and the strained contact, whose strain energy is the learned potential's, at the chemical potentials given, and against the pure element for any added atoms. A relaxation has settled once its forces are under 0.12 eV/Å and the next step promises under 0.03 eV, or once they are under 0.35 eV/Å and two steps have gained under 0.03 eV.", "check_against_measurements": {"summary": "This method failed its comparison with measurements on such contacts. Against 47 published barriers of cleanly laid contacts on III–V crystals, nearly all pure metals and two on an antimony-covered face, it was 0.30 eV off (root mean square), and 0.19 eV too low on average. The difference between two contacts on one crystal was 0.22 eV off, which is worse than the 0.17 eV of predicting none, though the difference between two semiconductors under one metal did beat that. These compounds, the ordered alloys and interface energies are unchecked. So these values are this method's, and aren't known to be a real contact's.", "properties": {}}, "notes": ["every interface is clean and at 0 K; the search lets the outer 3 to 4 Å of each crystal mix, which for a reactive metal can take up most or all of the contact, as that may be only 11 Å thick", "the search is short and can miss the lowest arrangement, and the barriers have no image lowering or band bending", "the k-mesh is shifted to leave out the zone's centre, so states at a band's very edge aren't sampled; a negative barrier means that the Fermi level lies in the band, and its size is rough", "VASP supplied the band edges' small steps from the k-mesh to the true extrema, and the spin–orbit shift", "the comparison with measurements above has no II–VI crystal; in a separate one, electron barriers on ZnS, ZnTe and CdTe were nearly 0.4 eV too low"], "caution": "Some of these results are doubtful; see the notes after them.", "electron_barrier_eV": 1.36, "hole_barrier_eV": 1.04, "hse06_band_gap_eV": 2.41, "interface_energy_J_per_m2": 0.42, "values_are": "means over the cells", "cells_without_a_result": 0, "barrier_standard_error_eV": 0.21, "barrier_standard_error_is": "from these cells' scatter", "chemical_potentials_against_the_elements_eV": {"Be": -0.47, "Te": -0.47, "Ti": -0.41, "Ni": -0.41}, "cells": [{"contact_face": "(001)", "contact_strains_percent": [0.7, -2.6], "area_angstrom2": 45.3, "formula": "Be22Ni24Te27Ti24", "electron_barrier_eV": 1.57, "hole_barrier_eV": 0.84, "interface_energy_J_per_m2": 0.37, "rough_electron_barriers_at_the_semiconductors_upper_and_lower_faces_from_the_field_in_its_middle_eV": [1.46, 1.69], "k_mesh": [4, 4, 1], "largest_force_eV_per_angstrom": 0.1, "relaxation_settled": true, "thickest_mixed_layer_angstrom": 0.0, "contact_atoms": 48, "contact_atoms_over_3.6_angstrom_from_the_semiconductors": 32, "structure_from_the_learned_potential": {"lattice_angstrom": [[4.002, 5.66, 0.0], [-4.002, 5.66, 0.0], [-2.035, -2.255, 40.934]], "species": ["Ti", "Ti", "Ti", "Ti", "Ni", "Ni", "Ni", "Ni", "Ni", "Ni", "Ni", "Ni", "Ti", "Ti", "Ti", "Ti", "Te", "Te", "Te", "Te", "Be", "Be", "Be", "Be", "Te", "Te", "Te", "Te", "Be", "Be", "Te", "Te", "Be", "Be", "Te", "Te", "Be", "Be", "Te", "Te", "Be", "Be", "Te", "Te", "Be", "Be", "Te", "Te", "Be", "Be", "Te", "Te", "Be", "Be", "Te", "Te", "Be", "Be", "Be", "Be", "Te", "Te", "Te", "Te", "Te", "Ti", "Ti", "Ti", "Ti", "Ni", "Ni", "Ni", "Ni", "Ni", "Ni", "Ni", "Ni", "Ti", "Ti", "Ti", "Ti", "Ti", "Ti", "Ti", "Ti", "Ni", "Ni", "Ni", "Ni", "Ni", "Ni", "Ni", "Ni", "Ti", "Ti", "Ti", "Ti"], "cartesian_positions_angstrom": [[0.009, 8.488, -16.056], [0.009, 2.829, -16.057], [0.01, 11.336, -16.034], [0.007, 5.676, -16.036], [-1.993, 7.072, -15.439], [-1.992, 4.209, -15.447], [2.01, 4.21, -15.447], [2.01, 7.069, -15.44], [0.008, 4.229, -14.066], [0.008, 9.881, -14.067], [0.007, 1.418, -13.958], [0.007, 7.072, -13.958], [2.011, 5.638, -13.312], [-1.995, 5.639, -13.313], [-1.994, 8.414, -13.139], [2.009, 8.414, -13.14], [0.004, 4.118, -11.609], [0.005, 9.778, -11.609], [2.005, 7.079, -10.162], [-2.0, 7.079, -10.161], [0.002, 5.769, -9.819], [0.003, 11.428, -9.818], [2.003, 8.475, -8.042], [-1.999, 8.475, -8.042], [0.004, 4.227, -7.956], [0.003, 9.886, -7.955], [-2.001, 7.075, -6.004], [2.001, 7.075, -6.004], [-4.002, 5.66, -6.004], [0.0, 5.66, -6.004], [0.0, 9.905, -4.002], [0.0, 4.245, -4.002], [-2.001, 8.49, -4.002], [-2.001, 2.83, -4.002], [-2.001, 7.075, -2.001], [2.001, 7.075, -2.001], [0.0, 0.0, -2.001], [0.0, 5.66, -2.001], [0.0, 9.905, 0.0], [0.0, 4.245, 0.0], [2.001, 2.83, 0.0], [-2.001, 2.83, 0.0], [-2.001, 7.075, 2.001], [2.001, 7.075, 2.001], [-4.002, 5.66, 2.001], [0.0, 5.66, 2.001], [0.0, 9.905, 4.002], [0.0, 4.245, 4.002], [2.001, 2.83, 4.002], [-2.001, 2.83, 4.002], [-2.001, 7.075, 6.004], [2.001, 7.075, 6.004], [-4.002, 5.66, 6.004], [0.0, 5.66, 6.004], [-0.004, 4.227, 8.002], [-0.004, 9.889, 8.004], [-2.006, 8.463, 8.058], [1.996, 8.463, 8.058], [-0.006, 6.05, 9.519], [-0.005, 0.388, 9.527], [-2.004, 7.165, 10.153], [1.994, 7.164, 10.153], [-0.016, 10.174, 13.612], [-0.015, 2.338, 13.641], [-0.015, 6.263, 13.835], [-2.023, 3.414, 15.369], [1.997, 3.409, 15.367], [2.244, 6.247, 15.454], [-2.273, 6.248, 15.452], [-0.016, 4.904, 16.022], [-0.015, 7.591, 16.035], [-0.015, 10.272, 16.173], [-0.015, 2.231, 16.184], [1.973, 4.814, 17.556], [-2.006, 4.816, 17.557], [-2.007, 7.688, 17.566], [1.974, 7.688, 17.565], [-0.018, 6.267, 18.143], [-0.018, 0.611, 18.131], [-0.018, 9.065, 18.234], [-0.018, 3.477, 18.24], [-2.026, 7.83, 20.176], [1.988, 4.999, 20.157], [1.986, 7.83, 20.176], [-2.028, 4.999, 20.157], [-0.021, 3.612, 20.776], [-0.021, 6.426, 20.729], [-0.021, 9.261, 20.773], [-0.021, 0.77, 20.728], [-2.024, 6.428, 22.3], [1.98, 3.609, 22.334], [1.98, 6.428, 22.3], [-2.024, 3.608, 22.333], [-0.023, 2.162, 22.903], [-0.024, 5.001, 22.902], [-0.024, 7.82, 22.899], [-0.023, 10.661, 22.901]]}, "structure_relaxed_in_r2scan": {"lattice_angstrom": [[4.002, 5.66, 0.0], [-4.002, 5.66, 0.0], [-2.029, -2.299, 40.935]], "species": ["Ti", "Ti", "Ti", "Ti", "Ni", "Ni", "Ni", "Ni", "Ni", "Ni", "Ni", "Ni", "Ti", "Ti", "Ti", "Ti", "Te", "Te", "Te", "Te", "Be", "Be", "Be", "Be", "Te", "Te", "Te", "Te", "Be", "Be", "Te", "Te", "Be", "Be", "Te", "Te", "Be", "Be", "Te", "Te", "Be", "Be", "Te", "Te", "Be", "Be", "Te", "Te", "Be", "Be", "Te", "Te", "Be", "Be", "Te", "Te", "Be", "Be", "Be", "Be", "Te", "Te", "Te", "Te", "Te", "Ti", "Ti", "Ti", "Ti", "Ni", "Ni", "Ni", "Ni", "Ni", "Ni", "Ni", "Ni", "Ti", "Ti", "Ti", "Ti", "Ti", "Ti", "Ti", "Ti", "Ni", "Ni", "Ni", "Ni", "Ni", "Ni", "Ni", "Ni", "Ti", "Ti", "Ti", "Ti"], "cartesian_positions_angstrom": [[0.009, 8.488, -16.033], [0.011, 2.828, -16.033], [0.01, 11.346, -16.041], [0.01, 5.686, -16.041], [-1.992, 7.075, -15.482], [-1.991, 4.211, -15.486], [2.011, 4.214, -15.487], [2.011, 7.077, -15.48], [0.011, 4.233, -14.056], [0.01, 9.892, -14.057], [0.009, 1.406, -13.966], [0.009, 7.067, -13.966], [2.012, 5.65, -13.387], [-1.992, 5.651, -13.386], [-1.994, 8.415, -13.142], [2.01, 8.415, -13.142], [0.006, 4.112, -11.607], [0.006, 9.772, -11.608], [2.006, 7.072, -10.106], [-1.997, 7.072, -10.107], [0.004, 5.757, -9.825], [0.004, 11.417, -9.825], [2.003, 8.478, -8.05], [-1.999, 8.478, -8.05], [0.002, 4.23, -7.949], [0.002, 9.889, -7.949], [-2.001, 7.075, -6.004], [2.001, 7.075, -6.004], [-4.002, 5.66, -6.004], [0.0, 5.66, -6.004], [0.0, 9.905, -4.002], [0.0, 4.245, -4.002], [-2.001, 8.49, -4.002], [-2.001, 2.83, -4.002], [-2.001, 7.075, -2.001], [2.001, 7.075, -2.001], [0.0, 0.0, -2.001], [0.0, 5.66, -2.001], [0.0, 9.905, 0.0], [0.0, 4.245, 0.0], [2.001, 2.83, 0.0], [-2.001, 2.83, 0.0], [-2.001, 7.075, 2.001], [2.001, 7.075, 2.001], [-4.002, 5.66, 2.001], [0.0, 5.66, 2.001], [0.0, 9.905, 4.002], [0.0, 4.245, 4.002], [2.001, 2.83, 4.002], [-2.001, 2.83, 4.002], [-2.001, 7.075, 6.004], [2.001, 7.075, 6.004], [-4.002, 5.66, 6.004], [0.0, 5.66, 6.004], [-0.002, 4.218, 7.992], [-0.001, 9.882, 7.996], [-2.002, 8.464, 8.046], [1.999, 8.463, 8.047], [-0.002, 6.032, 9.524], [-0.002, 0.371, 9.538], [-2.0, 7.159, 10.131], [1.996, 7.158, 10.132], [-0.017, 10.096, 13.635], [-0.016, 2.351, 13.657], [-0.017, 6.222, 13.87], [-2.023, 3.389, 15.406], [1.989, 3.39, 15.407], [2.262, 6.223, 15.433], [-2.296, 6.222, 15.434], [-0.018, 4.89, 16.062], [-0.017, 7.554, 16.057], [-0.017, 10.297, 16.168], [-0.017, 2.158, 16.177], [1.979, 4.814, 17.575], [-2.014, 4.813, 17.575], [-2.009, 7.644, 17.568], [1.974, 7.644, 17.568], [-0.018, 6.246, 18.142], [-0.018, 0.591, 18.142], [-0.018, 9.048, 18.2], [-0.018, 3.441, 18.197], [-2.025, 7.865, 20.188], [1.991, 5.04, 20.191], [1.989, 7.865, 20.188], [-2.027, 5.04, 20.191], [-0.018, 3.65, 20.719], [-0.018, 6.479, 20.707], [-0.018, 9.281, 20.726], [-0.018, 0.819, 20.702], [-2.023, 6.469, 22.31], [1.982, 3.63, 22.322], [1.987, 6.469, 22.31], [-2.019, 3.63, 22.322], [-0.018, 2.2, 22.894], [-0.018, 5.033, 22.88], [-0.018, 7.853, 22.898], [-0.018, 10.688, 22.875]]}}, {"contact_face": "(001)", "contact_strains_percent": [0.7, -2.6], "area_angstrom2": 68.0, "formula": "Be38Ni36Te45Ti36", "electron_barrier_eV": 1.16, "hole_barrier_eV": 1.25, "interface_energy_J_per_m2": 0.48, "rough_electron_barriers_at_the_semiconductors_upper_and_lower_faces_from_the_field_in_its_middle_eV": [1.22, 1.09], "k_mesh": [4, 4, 1], "largest_force_eV_per_angstrom": 0.115, "relaxation_settled": true, "thickest_mixed_layer_angstrom": 0.0, "contact_atoms": 72, "contact_atoms_over_3.6_angstrom_from_the_semiconductors": 48, "structure_from_the_learned_potential": {"lattice_angstrom": [[4.002, 5.66, 0.0], [-8.005, 5.66, 0.0], [-1.398, 5.987, 45.306]], "species": ["Ti", "Ti", "Ti", "Ti", "Ti", "Ti", "Ni", "Ni", "Ni", "Ni", "Ni", "Ni", "Ni", "Ni", "Ni", "Ni", "Ni", "Ni", "Ti", "Ti", "Ti", "Ti", "Ti", "Ti", "Be", "Te", "Te", "Te", "Te", "Te", "Te", "Te", "Te", "Be", "Be", "Be", "Be", "Be", "Be", "Te", "Te", "Te", "Te", "Te", "Te", "Be", "Be", "Be", "Te", "Te", "Te", "Be", "Be", "Be", "Te", "Te", "Te", "Be", "Be", "Be", "Te", "Te", "Te", "Be", "Be", "Be", "Te", "Te", "Te", "Be", "Be", "Be", "Te", "Te", "Te", "Be", "Be", "Be", "Te", "Te", "Te", "Be", "Be", "Be", "Te", "Te", "Te", "Be", "Be", "Be", "Be", "Te", "Be", "Be", "Te", "Te", "Be", "Be", "Be", "Te", "Te", "Te", "Te", "Te", "Te", "Te", "Be", "Ti", "Ti", "Ti", "Ti", "Ti", "Ti", "Ni", "Ni", "Ni", "Ni", "Ni", "Ni", "Ni", "Ni", "Ni", "Ni", "Ni", "Ni", "Ti", "Ti", "Ti", "Ti", "Ti", "Ti", "Ti", "Ti", "Ti", "Ti", "Ti", "Ti", "Ni", "Ni", "Ni", "Ni", "Ni", "Ni", "Ni", "Ni", "Ni", "Ni", "Ni", "Ni", "Ti", "Ti", "Ti", "Ti", "Ti", "Ti"], "cartesian_positions_angstrom": [[-0.782, 7.954, -18.438], [-3.48, 6.993, -18.454], [0.547, 4.148, -18.399], [3.197, 5.116, -18.394], [-6.133, 6.062, -18.391], [-2.126, 3.21, -18.382], [-2.777, 9.382, -17.851], [-1.408, 5.579, -17.844], [-4.092, 4.652, -17.807], [-5.434, 8.416, -17.789], [-0.102, 1.814, -17.782], [1.232, 6.538, -17.777], [-2.1, 7.48, -16.468], [-7.426, 5.602, -16.354], [-0.754, 3.692, -16.345], [1.906, 4.644, -16.336], [-4.747, 6.538, -16.328], [-3.438, 2.763, -16.312], [-2.718, 5.133, -15.669], [-4.069, 8.902, -15.652], [-5.451, 4.174, -15.664], [-0.098, 6.063, -15.632], [1.256, 2.275, -15.603], [-1.414, 1.36, -15.598], [-2.084, 7.472, -14.411], [-7.301, 5.51, -13.801], [-0.915, 3.794, -13.788], [1.888, 4.642, -13.759], [-4.226, 6.696, -13.754], [0.036, 8.264, -13.727], [-2.0, 7.153, -10.158], [2.007, 7.157, -10.157], [-6.007, 7.184, -10.137], [0.002, 6.045, -9.524], [0.003, 0.39, -9.521], [-4.008, 6.057, -9.519], [-1.998, 8.46, -8.062], [-2.001, 2.801, -8.061], [-6.002, 8.472, -8.046], [-4.0, 4.229, -8.008], [-0.0, 4.228, -8.001], [-3.996, 9.889, -8.003], [-2.001, 7.075, -6.004], [-6.004, 7.075, -6.004], [-2.001, 1.415, -6.004], [-4.002, 5.66, -6.004], [-8.005, 5.66, -6.004], [0.0, 5.66, -6.004], [-4.002, 4.245, -4.002], [-4.002, 9.905, -4.002], [0.0, 4.245, -4.002], [-2.001, 8.49, -4.002], [-6.004, 8.49, -4.002], [-2.001, 2.83, -4.002], [-2.001, 7.075, -2.001], [-6.004, 7.075, -2.001], [-2.001, 1.415, -2.001], [-4.002, 5.66, -2.001], [-8.005, 5.66, -2.001], [0.0, 5.66, -2.001], [-4.002, 4.245, 0.0], [-4.002, 9.905, 0.0], [0.0, 4.245, 0.0], [-2.001, 8.49, 0.0], [-6.004, 8.49, 0.0], [-2.001, 2.83, 0.0], [-2.001, 7.075, 2.001], [-6.004, 7.075, 2.001], [-2.001, 1.415, 2.001], [-4.002, 5.66, 2.001], [-8.005, 5.66, 2.001], [0.0, 5.66, 2.001], [-4.002, 4.245, 4.002], [-4.002, 9.905, 4.002], [0.0, 4.245, 4.002], [-2.001, 8.49, 4.002], [-6.004, 8.49, 4.002], [-2.001, 2.83, 4.002], [-2.001, 7.075, 6.004], [-6.004, 7.075, 6.004], [-2.001, 1.415, 6.004], [-4.002, 5.66, 6.004], [-8.005, 5.66, 6.004], [0.0, 5.66, 6.004], [-4.006, 9.912, 8.013], [-0.0, 4.254, 8.016], [-4.006, 4.256, 8.022], [-6.007, 8.495, 7.985], [-2.005, 2.838, 7.987], [-2.005, 8.496, 7.988], [-4.012, 11.308, 10.058], [-6.012, 7.066, 9.995], [-0.004, 5.652, 10.058], [-4.009, 5.646, 10.078], [1.995, 7.074, 10.002], [-2.005, 7.069, 10.003], [1.987, 3.228, 11.508], [-1.997, 8.882, 11.53], [-2.008, 3.238, 11.522], [-4.009, 9.991, 12.135], [-0.005, 4.355, 12.15], [-4.005, 4.348, 12.178], [-2.523, 11.817, 15.504], [-1.934, 7.661, 15.536], [-5.901, 10.491, 15.652], [-1.851, 3.454, 15.793], [-4.25, 6.878, 16.131], [-0.951, 10.091, 17.294], [3.092, 7.057, 17.391], [-3.658, 9.204, 17.434], [0.323, 6.308, 17.446], [-6.273, 8.251, 17.42], [-2.446, 5.518, 17.503], [-0.442, 3.927, 17.998], [1.017, 8.644, 18.04], [-2.86, 11.526, 18.104], [-1.601, 7.783, 18.115], [-5.72, 10.534, 18.174], [-4.379, 6.83, 18.224], [-7.676, 7.747, 19.518], [-1.017, 5.836, 19.549], [1.691, 6.794, 19.555], [-2.274, 9.647, 19.576], [-3.714, 4.875, 19.586], [-5.012, 8.708, 19.654], [-0.323, 8.175, 20.167], [-4.326, 11.031, 20.162], [-1.696, 3.489, 20.163], [0.946, 4.432, 20.166], [-3.009, 7.287, 20.215], [-5.699, 6.344, 20.28], [-5.117, 8.677, 22.214], [-1.113, 5.816, 22.175], [-7.782, 7.723, 22.145], [-2.431, 9.578, 22.169], [-3.777, 4.859, 22.177], [1.571, 6.75, 22.163], [-5.786, 6.291, 22.789], [-1.788, 3.46, 22.745], [-4.41, 11.018, 22.753], [-3.132, 7.224, 22.768], [-0.446, 8.161, 22.758], [0.878, 4.41, 22.753], [-3.78, 9.116, 24.342], [0.231, 6.293, 24.327], [-6.476, 8.18, 24.331], [-1.112, 10.048, 24.333], [-2.468, 5.338, 24.334], [2.9, 7.24, 24.308], [-4.43, 6.769, 24.926], [-0.432, 3.962, 24.888], [-3.085, 11.472, 24.908], [-1.753, 7.702, 24.91], [0.918, 8.648, 24.904], [-5.756, 10.551, 24.895]]}, "structure_relaxed_in_r2scan": {"lattice_angstrom": [[4.002, 5.66, 0.0], [-8.005, 5.66, 0.0], [-1.3, 6.022, 45.281]], "species": ["Ti", "Ti", "Ti", "Ti", "Ti", "Ti", "Ni", "Ni", "Ni", "Ni", "Ni", "Ni", "Ni", "Ni", "Ni", "Ni", "Ni", "Ni", "Ti", "Ti", "Ti", "Ti", "Ti", "Ti", "Be", "Te", "Te", "Te", "Te", "Te", "Te", "Te", "Te", "Be", "Be", "Be", "Be", "Be", "Be", "Te", "Te", "Te", "Te", "Te", "Te", "Be", "Be", "Be", "Te", "Te", "Te", "Be", "Be", "Be", "Te", "Te", "Te", "Be", "Be", "Be", "Te", "Te", "Te", "Be", "Be", "Be", "Te", "Te", "Te", "Be", "Be", "Be", "Te", "Te", "Te", "Be", "Be", "Be", "Te", "Te", "Te", "Be", "Be", "Be", "Te", "Te", "Te", "Be", "Be", "Be", "Be", "Te", "Be", "Be", "Te", "Te", "Be", "Be", "Be", "Te", "Te", "Te", "Te", "Te", "Te", "Te", "Be", "Ti", "Ti", "Ti", "Ti", "Ti", "Ti", "Ni", "Ni", "Ni", "Ni", "Ni", "Ni", "Ni", "Ni", "Ni", "Ni", "Ni", "Ni", "Ti", "Ti", "Ti", "Ti", "Ti", "Ti", "Ti", "Ti", "Ti", "Ti", "Ti", "Ti", "Ni", "Ni", "Ni", "Ni", "Ni", "Ni", "Ni", "Ni", "Ni", "Ni", "Ni", "Ni", "Ti", "Ti", "Ti", "Ti", "Ti", "Ti"], "cartesian_positions_angstrom": [[-0.772, 7.946, -18.417], [-3.473, 6.994, -18.412], [0.547, 4.153, -18.398], [3.207, 5.106, -18.399], [-6.139, 6.067, -18.389], [-2.126, 3.224, -18.392], [-2.768, 9.375, -17.862], [-1.41, 5.587, -17.864], [-4.108, 4.65, -17.813], [-5.441, 8.409, -17.803], [-0.112, 1.813, -17.799], [1.248, 6.543, -17.797], [-2.086, 7.485, -16.461], [-7.42, 5.588, -16.367], [-0.77, 3.708, -16.366], [1.915, 4.645, -16.345], [-4.78, 6.525, -16.319], [-3.403, 2.781, -16.316], [-2.726, 5.15, -15.688], [-4.082, 8.883, -15.671], [-5.439, 4.16, -15.675], [-0.077, 6.076, -15.661], [1.213, 2.277, -15.577], [-1.386, 1.369, -15.557], [-2.082, 7.484, -14.389], [-7.255, 5.532, -13.843], [-0.93, 3.78, -13.839], [1.914, 4.643, -13.79], [-4.189, 6.694, -13.75], [0.025, 8.256, -13.737], [-2.002, 7.159, -10.141], [2.006, 7.156, -10.142], [-6.009, 7.174, -10.118], [0.002, 6.034, -9.533], [0.001, 0.375, -9.521], [-4.007, 6.038, -9.529], [-2.0, 8.463, -8.051], [-2.001, 2.802, -8.054], [-6.006, 8.47, -8.039], [-4.001, 4.222, -7.998], [-0.002, 4.225, -7.995], [-4.0, 9.88, -7.992], [-2.001, 7.075, -6.004], [-6.004, 7.075, -6.004], [-2.001, 1.415, -6.004], [-4.002, 5.66, -6.004], [-8.005, 5.66, -6.004], [0.0, 5.66, -6.004], [-4.002, 4.245, -4.002], [-4.002, 9.905, -4.002], [0.0, 4.245, -4.002], [-2.001, 8.49, -4.002], [-6.004, 8.49, -4.002], [-2.001, 2.83, -4.002], [-2.001, 7.075, -2.001], [-6.004, 7.075, -2.001], [-2.001, 1.415, -2.001], [-4.002, 5.66, -2.001], [-8.005, 5.66, -2.001], [0.0, 5.66, -2.001], [-4.002, 4.245, 0.0], [-4.002, 9.905, 0.0], [0.0, 4.245, 0.0], [-2.001, 8.49, 0.0], [-6.004, 8.49, 0.0], [-2.001, 2.83, 0.0], [-2.001, 7.075, 2.001], [-6.004, 7.075, 2.001], [-2.001, 1.415, 2.001], [-4.002, 5.66, 2.001], [-8.005, 5.66, 2.001], [0.0, 5.66, 2.001], [-4.002, 4.245, 4.002], [-4.002, 9.905, 4.002], [0.0, 4.245, 4.002], [-2.001, 8.49, 4.002], [-6.004, 8.49, 4.002], [-2.001, 2.83, 4.002], [-2.001, 7.075, 6.004], [-6.004, 7.075, 6.004], [-2.001, 1.415, 6.004], [-4.002, 5.66, 6.004], [-8.005, 5.66, 6.004], [0.0, 5.66, 6.004], [-4.005, 9.915, 8.008], [-0.002, 4.255, 8.011], [-4.004, 4.257, 8.016], [-6.007, 8.493, 7.988], [-2.005, 2.834, 7.99], [-2.004, 8.494, 7.991], [-4.01, 11.304, 10.05], [-6.01, 7.056, 9.987], [-0.002, 5.648, 10.053], [-4.004, 5.646, 10.066], [1.997, 7.067, 9.993], [-2.001, 7.063, 9.993], [1.988, 3.211, 11.514], [-1.998, 8.869, 11.538], [-2.009, 3.22, 11.532], [-4.012, 9.985, 12.115], [-0.005, 4.344, 12.132], [-4.006, 4.347, 12.152], [-2.492, 11.796, 15.505], [-2.005, 7.684, 15.546], [-5.915, 10.485, 15.676], [-1.846, 3.46, 15.841], [-4.267, 6.875, 16.128], [-0.928, 10.112, 17.359], [3.083, 7.025, 17.429], [-3.692, 9.2, 17.474], [0.328, 6.327, 17.46], [-6.3, 8.237, 17.428], [-2.422, 5.557, 17.52], [-0.434, 3.921, 18.048], [1.032, 8.666, 18.074], [-2.865, 11.522, 18.09], [-1.598, 7.802, 18.108], [-5.768, 10.524, 18.182], [-4.36, 6.845, 18.236], [-7.685, 7.718, 19.559], [-1.0, 5.856, 19.575], [1.657, 6.79, 19.583], [-2.304, 9.65, 19.591], [-3.679, 4.897, 19.608], [-5.013, 8.706, 19.662], [-0.331, 8.211, 20.159], [-4.342, 11.028, 20.161], [-1.685, 3.486, 20.156], [0.959, 4.414, 20.19], [-3.007, 7.296, 20.22], [-5.687, 6.339, 20.24], [-5.119, 8.675, 22.21], [-1.11, 5.82, 22.186], [-7.778, 7.702, 22.188], [-2.438, 9.592, 22.187], [-3.763, 4.855, 22.189], [1.565, 6.754, 22.187], [-5.761, 6.294, 22.749], [-1.769, 3.455, 22.725], [-4.439, 11.013, 22.73], [-3.128, 7.228, 22.743], [-0.452, 8.168, 22.723], [0.874, 4.403, 22.737], [-3.794, 9.117, 24.344], [0.214, 6.294, 24.33], [-6.446, 8.179, 24.334], [-1.1, 10.054, 24.329], [-2.449, 5.342, 24.333], [2.897, 7.235, 24.327], [-4.412, 6.762, 24.896], [-0.414, 3.949, 24.876], [-3.076, 11.478, 24.866], [-1.75, 7.719, 24.879], [0.923, 8.652, 24.872], [-5.755, 10.561, 24.885]]}}], "notes_on_the_results": {"notes": ["in cells 1 and 2 the two interfaces together are rich in the semiconductor's anions, as the search could choose among a face's endings and add atoms; a real contact with fewer to draw on could have another barrier", "the chemical potentials given are in the middle of the range that the two crystals allow; the search could add or remove atoms at those, as if from a reservoir, and the interface energy includes what that gained; had the two crystals been their only source, with pure elements left over, the same cells would give about 0.8 J/m², or less if those elements reacted in turn"]}, "run_times": ["structure search with the learned potential PET-MAD, 3 runs (97 to 155 atoms): 608 to 906 s each on 16 vCPUs (AMD EPYC).", "r²SCAN relaxation in our DFT code, 2 runs (97 to 155 atoms): 55 to 142 s each on 16 vCPUs (AMD EPYC).", "r²SCAN single point in our DFT code (97 atoms): 330 s on 16 vCPUs (AMD EPYC).", "r²SCAN single point in our DFT code (155 atoms): 273 s on 60 vCPUs (AMD EPYC)."]}